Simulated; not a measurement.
{"material": "amorphous SiO₂/largely crystalline HfO₂ with an oxide layer of 50% Ra and 50% Yb", "family": "dipole layers between amorphous silica and largely crystalline hafnia", "design": {"dopant": "Yb", "codopant": "Ra", "share": 50}, "added_cations_1e14_per_cm2": {"Ra": 3.63, "Yb": 3.63}, "method": "Learned potentials made this structure. NEP89 quenched the two films, and PET-MAD relaxed them, and then, with every mass set to 25 u, melted the middle of the stack at 5000 K, held it at 3200 K for 4.5 ps, cooled it to 1400 K in 9 ps and then to 100 K, and relaxed it. r²SCAN in VASP at 420 eV (PAW, Γ point, dipole correction) then relaxed it for up to 12 steps, towards 0.12 eV/Å. Atoms tagged 0 stayed where the potentials put them, and those tagged 2 moved as one body. A threshold shift is the vacuum step of a blank, which is the same stack with a layer of HfO₂, less this stack's. The learned potential is poor for open 4f shells, so it melted Lu in place of Yb, and only the DFT relaxation tells the two apart. There Yb is trivalent, with its 4f electrons held in the core, so their levels are left out of the gap. Our DFT code has no PAW file of Eu, Gd or Yb with 4f in the core, so VASP calculated these cells. The undoped ones are our DFT code's.", "check_against_measurements": "This method missed its check: for six elements, differences between mean shifts were 0.32 V off, where 0.25 was allowed and predicting no change gives 0.44. That supports a large change's direction, and not its size. The other quantities are unchecked. No measured shift was compared for Ra. No measured shift was compared for Yb.", "limits": "There is no silicon channel, gate metal or fixed charge, and the layer was put at the interface by hand. The potentials have no explicit long-range electrostatics. PET-MAD's energies favour large dipoles more than r²SCAN's do, so it probably exaggerates differences between layers. The slab's free faces can set its gap. The melt's height is fixed by an assumed volume for each oxide, which the added thickness mostly repeats.", "note": "This is one small glass. Its step scatters from glass to glass by 0.6 to 1.2 V, depending on the layer, so only the mean of many is a prediction. A state's shares are of its weight inside VASP's PAW spheres, and another division would give other shares.", "zero_of_the_shifts": "The blank only adds HfO₂ to HfO₂, which should shift nothing, yet its vacuum step lies 0.26 ± 0.05 V from that of the stack with no layer, for an unknown cause. So the zero of these shifts is unsure by about that much, and those from the blank were mostly more negative than the measured ones.", "threshold_shift_of_all_cells_V": {"mean": -0.791, "standard_error": 0.085, "cells": 128, "mean_from_the_stack_with_no_layer": -0.526}, "r2SCAN": {"vacuum_step_hafnia_less_silica_eV": -1.111, "slab_gap_eV": 3.642, "highest_filled_state_shares": {"O": 0.73, "Si": 0.0, "Hf": 0.0, "Ra": 0.1, "Yb": 0.17}, "lowest_empty_state_shares": {"O": 0.14, "Si": 0.0, "Hf": 0.86, "Ra": 0.0, "Yb": 0.0}, "threshold_shift_V": -0.254, "largest_force_left_eV_per_angstrom": 0.396, "dopants": {"Ra": {"effective_coordination_number": 5.26, "oxygen_bond_angstrom": 2.782, "share_of_its_oxygens_on_Si": 0.18, "share_of_its_oxygens_on_Hf": 0.71}, "Yb": {"effective_coordination_number": 4.26, "oxygen_bond_angstrom": 2.14, "share_of_its_oxygens_on_Si": 0.81, "share_of_its_oxygens_on_Hf": 0.25}}, "Si_O_Si_bridges": 41, "oxygens_on_one_Si": 14, "O_O_bonds": 0}, "structure_from_the_learned_potentials": {"cell_angstrom": [10.5, 10.5, 30.0], "elements": "O O O O O Si Si O Si Si Si Si O O O O O O Si O O O Si O Si Si O Si Si O O O O O O Si O O O O Si O O O O Si Si Si O O O Si Si Si O O O O O O O Si O O O Si O O Si Si O O Hf O O O Hf Hf O O O O Hf O O Hf O O Hf O Hf O O O Hf O O O O O Hf Hf O O O O O O O Hf O O O O O O O Hf Hf Hf Hf O O O O O Hf O O Hf Hf O O Hf Hf O O Hf Hf O Hf Hf O O O O Ra Yb Ra O O Ra Yb Yb O Ra O O O O O Yb", "tags": "000111011101001011000011101100111010001100010100101011000010011110001111122112112121112111222211122221122222211211121122211122222212112112111221111111111111111111", "positions_angstrom": [[0.65, 7.372, 8.755], [7.923, 1.244, 8.984], [8.606, 9.774, 5.97], [9.074, 1.107, 12.008], [4.901, 9.435, 12.277], [7.351, 7.153, 10.074], [7.054, 9.508, 6.413], [6.986, 6.025, 11.17], [8.394, 2.772, 9.309], [4.762, 3.871, 12.796], [3.577, 5.791, 7.345], [3.347, 8.9, 12.036], [9.646, 9.429, 8.278], [1.666, 3.479, 5.418], [8.87, 7.716, 10.245], [0.365, 2.667, 7.517], [0.921, 0.027, 14.962], [1.245, 5.372, 12.259], [6.63, 6.561, 7.148], [2.725, 1.775, 7.04], [2.504, 6.864, 6.746], [7.392, 6.573, 8.593], [7.473, 4.549, 11.634], [1.193, 1.088, 11.448], [8.563, 10.272, 12.772], [6.426, 0.661, 8.721], [5.731, 0.327, 10.153], [10.308, 1.991, 11.497], [10.016, 9.482, 6.71], [9.395, 3.806, 5.646], [9.861, 2.649, 10.073], [8.976, 4.803, 12.154], [9.896, 9.39, 13.133], [0.58, 0.2, 6.527], [7.644, 0.078, 14.034], [1.262, 1.297, 7.53], [8.175, 3.65, 7.959], [7.003, 2.709, 5.719], [7.445, 3.484, 10.423], [4.152, 4.142, 11.342], [0.353, 3.848, 6.37], [1.536, 0.612, 8.958], [5.041, 6.431, 7.437], [7.53, 9.57, 11.736], [3.737, 4.37, 6.6], [0.824, 9.325, 13.925], [5.783, 1.675, 6.029], [3.136, 2.977, 6.035], [2.809, 3.576, 17.413], [4.432, 2.27, 5.302], [3.269, 7.306, 12.145], [7.929, 3.869, 6.372], [10.429, 4.623, 12.864], [1.538, 10.396, 10.371], [6.676, 9.743, 7.986], [6.801, 7.912, 6.244], [5.627, 1.62, 7.663], [6.175, 0.134, 5.587], [0.999, 7.786, 14.466], [0.434, 5.36, 6.987], [0.163, 8.031, 6.293], [10.089, 8.403, 9.443], [0.382, 9.283, 10.537], [6.105, 8.184, 10.231], [2.941, 9.635, 10.631], [0.928, 6.899, 7.199], [2.892, 5.455, 8.777], [7.207, 5.324, 6.262], [6.054, 9.543, 11.099], [1.491, 3.696, 16.409], [0.235, 3.027, 12.652], [3.58, 7.036, 15.967], [10.351, 2.444, 19.106], [1.535, 0.266, 22.686], [10.28, 8.372, 24.696], [6.785, 6.921, 21.0], [10.233, 6.741, 15.665], [3.283, 1.683, 23.169], [2.242, 9.575, 13.057], [10.267, 1.193, 20.928], [6.784, 0.313, 24.64], [3.251, 1.642, 21.082], [10.281, 6.932, 23.172], [6.54, 8.533, 17.126], [6.507, 4.423, 20.369], [8.282, 5.342, 20.568], [5.031, 8.046, 22.882], [3.486, 9.73, 20.081], [1.72, 0.039, 20.593], [5.026, 6.839, 18.81], [5.032, 9.519, 24.271], [8.543, 5.518, 22.686], [3.282, 0.314, 24.642], [8.529, 8.044, 22.884], [3.074, 2.681, 19.254], [3.68, 4.616, 19.589], [1.616, 5.351, 16.194], [6.778, 8.372, 24.698], [5.032, 2.798, 22.878], [6.783, 5.562, 24.641], [5.032, 4.269, 24.269], [1.711, 5.496, 20.526], [1.835, 2.993, 15.03], [10.285, 5.563, 24.646], [3.282, 5.564, 24.644], [3.283, 8.374, 24.696], [8.543, 0.266, 22.686], [1.534, 5.516, 22.686], [10.284, 0.312, 24.644], [10.291, 7.594, 19.116], [9.108, 3.824, 19.692], [8.532, 2.795, 22.884], [3.262, 6.651, 21.138], [0.029, 7.976, 17.191], [5.214, 4.945, 16.766], [1.531, 8.044, 22.885], [8.763, 1.199, 18.773], [3.609, 5.653, 17.47], [3.28, 6.934, 23.171], [6.78, 6.933, 23.172], [1.532, 9.519, 24.271], [1.581, 6.438, 18.816], [8.722, 8.979, 19.359], [10.295, 6.363, 20.898], [5.037, 0.27, 22.686], [10.284, 3.122, 24.693], [8.532, 9.518, 24.271], [6.78, 3.123, 24.695], [1.535, 2.795, 22.882], [1.534, 4.268, 24.271], [8.372, 0.197, 20.454], [3.284, 3.122, 24.695], [6.426, 9.663, 19.93], [5.06, 5.798, 20.566], [6.781, 1.685, 23.17], [0.75, 8.983, 20.086], [3.946, 0.267, 15.082], [8.535, 4.268, 24.27], [6.869, 7.952, 18.924], [6.849, 1.42, 21.054], [5.024, 0.441, 20.539], [10.283, 1.682, 23.169], [5.033, 5.519, 22.685], [4.76, 1.646, 18.934], [1.641, 1.204, 18.881], [1.337, 3.58, 20.059], [3.447, 9.427, 17.203], [2.472, 6.07, 14.22], [8.627, 10.117, 16.477], [8.579, 7.459, 15.231], [6.441, 4.052, 12.791], [6.786, 3.168, 17.948], [5.779, 1.059, 14.528], [2.512, 1.336, 14.037], [0.179, 3.184, 17.217], [6.159, 6.697, 14.996], [10.296, 5.132, 14.376], [8.404, 6.476, 18.861], [6.625, 1.376, 16.287], [4.194, 5.012, 13.802], [4.456, 2.374, 13.364], [2.846, 5.594, 10.801]]}, "structure_after_r2SCAN": {"cell_angstrom": [10.5, 10.5, 30.0], "elements": "O O O O O Si Si O Si Si Si Si O O O O O O Si O O O Si O Si Si O Si Si O O O O O O Si O O O O Si O O O O Si Si Si O O O Si Si Si O O O O O O O Si O O O Si O O Si Si O O Hf O O O Hf Hf O O O O Hf O O Hf O O Hf O Hf O O O Hf O O O O O Hf Hf O O O O O O O Hf O O O O O O O Hf Hf Hf Hf O O O O O Hf O O Hf Hf O O Hf Hf O O Hf Hf O Hf Hf O O O O Ra Yb Ra O O Ra Yb Yb O Ra O O O O O Yb", "tags": "000111011101001011000011101100111010001100010100101011000010011110001111122112112121112111222211122221122222211211121122211122222212112112111221111111111111111111", "positions_angstrom": [[0.65, 7.372, 8.755], [7.923, 1.244, 8.984], [8.606, 9.774, 5.97], [9.072, 1.363, 12.231], [4.93, 9.57, 12.328], [7.366, 7.169, 10.082], [7.054, 9.508, 6.413], [7.026, 6.029, 11.158], [8.382, 2.787, 9.337], [4.728, 4.088, 12.878], [3.577, 5.791, 7.345], [3.352, 9.088, 12.154], [9.646, 9.429, 8.278], [1.666, 3.479, 5.418], [8.873, 7.745, 10.247], [0.365, 2.667, 7.517], [0.888, 0.255, 15.039], [1.141, 5.597, 11.853], [6.63, 6.561, 7.148], [2.725, 1.775, 7.04], [2.504, 6.864, 6.746], [7.392, 6.573, 8.593], [7.485, 4.576, 11.705], [1.124, 1.131, 11.445], [8.551, 10.455, 12.87], [6.426, 0.661, 8.721], [5.708, 0.358, 10.141], [10.328, 2.125, 11.561], [10.016, 9.482, 6.71], [9.395, 3.806, 5.646], [9.847, 2.674, 10.093], [8.976, 4.819, 12.282], [9.898, 9.582, 13.194], [0.58, 0.2, 6.527], [7.589, 0.144, 14.124], [1.262, 1.297, 7.53], [8.175, 3.65, 7.959], [7.003, 2.709, 5.719], [7.466, 3.507, 10.477], [4.145, 4.38, 11.419], [0.353, 3.848, 6.37], [1.536, 0.612, 8.958], [5.041, 6.431, 7.437], [7.582, 9.791, 11.735], [3.737, 4.37, 6.6], [0.822, 9.541, 14.011], [5.783, 1.675, 6.029], [3.136, 2.977, 6.035], [2.821, 3.956, 17.619], [4.432, 2.27, 5.302], [3.23, 7.5, 12.314], [7.929, 3.869, 6.372], [10.545, 4.819, 12.74], [1.513, 10.449, 10.401], [6.676, 9.743, 7.986], [6.801, 7.912, 6.244], [5.627, 1.62, 7.663], [6.175, 0.134, 5.587], [0.954, 8.018, 14.558], [0.434, 5.36, 6.987], [0.163, 8.031, 6.293], [10.104, 8.414, 9.457], [0.404, 9.286, 10.545], [6.164, 8.242, 10.328], [2.931, 9.726, 10.708], [0.928, 6.899, 7.199], [2.892, 5.455, 8.777], [7.207, 5.324, 6.262], [6.09, 9.637, 11.152], [1.501, 3.955, 16.612], [0.41, 3.214, 12.601], [3.45, 7.304, 16.102], [10.386, 2.846, 19.347], [1.562, 0.662, 22.828], [10.307, 8.767, 24.838], [6.801, 7.344, 21.174], [10.3, 6.842, 15.768], [3.31, 2.079, 23.312], [2.278, 9.808, 13.177], [10.291, 1.581, 21.108], [6.811, 0.709, 24.783], [3.299, 2.054, 21.246], [10.308, 7.327, 23.315], [6.596, 8.977, 17.286], [6.536, 4.888, 20.489], [8.298, 5.766, 20.718], [5.058, 8.442, 23.024], [3.539, 10.131, 20.322], [1.77, 0.417, 20.728], [5.023, 7.304, 18.972], [5.059, 9.915, 24.413], [8.57, 5.913, 22.829], [3.309, 0.709, 24.784], [8.556, 8.439, 23.027], [3.127, 3.095, 19.441], [3.706, 5.027, 19.777], [1.51, 5.596, 16.356], [6.805, 8.768, 24.841], [5.059, 3.193, 23.021], [6.81, 5.958, 24.784], [5.059, 4.664, 24.412], [1.724, 5.918, 20.68], [1.861, 3.153, 15.291], [10.312, 5.958, 24.788], [3.309, 5.96, 24.786], [3.31, 8.769, 24.839], [8.57, 0.662, 22.829], [1.561, 5.912, 22.829], [10.311, 0.707, 24.786], [10.3, 7.981, 19.177], [9.181, 4.269, 19.881], [8.559, 3.19, 23.026], [3.276, 7.057, 21.293], [-0.145, 8.207, 17.227], [5.197, 5.364, 16.96], [1.558, 8.44, 23.028], [8.795, 1.618, 18.961], [3.597, 6.035, 17.628], [3.308, 7.33, 23.313], [6.807, 7.329, 23.315], [1.559, 9.914, 24.414], [1.562, 6.804, 18.949], [8.751, 9.368, 19.551], [10.335, 6.835, 21.053], [5.064, 0.666, 22.828], [10.311, 3.518, 24.836], [8.56, 9.913, 24.414], [6.807, 3.519, 24.837], [1.562, 3.19, 23.024], [1.562, 4.664, 24.413], [8.386, 0.592, 20.591], [3.311, 3.518, 24.838], [6.455, 10.082, 20.07], [5.084, 6.241, 20.693], [6.808, 2.08, 23.313], [0.825, 9.46, 19.951], [4.066, 0.616, 15.289], [8.562, 4.664, 24.413], [6.911, 8.375, 19.057], [6.874, 1.815, 21.224], [5.072, 0.866, 20.688], [10.31, 2.077, 23.312], [5.06, 5.915, 22.827], [4.779, 2.025, 19.076], [1.699, 1.635, 19.092], [1.38, 4.0, 20.237], [3.68, 9.774, 17.483], [2.466, 6.313, 14.331], [8.813, 10.653, 16.61], [8.519, 6.952, 15.34], [6.419, 4.117, 12.842], [6.878, 3.612, 18.03], [5.867, 1.386, 14.588], [2.561, 1.543, 14.265], [0.19, 3.462, 17.432], [6.051, 7.144, 15.081], [10.774, 5.414, 14.215], [8.41, 6.884, 19.04], [6.881, 1.938, 16.173], [4.196, 5.245, 13.89], [4.364, 2.603, 13.443], [2.906, 5.861, 10.783]]}, "run_times": ["melt and quench of 2 cells with the learned potential PET-MAD, 64 runs (162 atoms): 2,057 to 6,083 s each on 4 vCPUs (AMD EPYC, Intel Xeon).", "r²SCAN relaxation in VASP, 128 runs (162 atoms): 1,213 to 7,098 s each on 16 vCPUs (AMD EPYC, Intel Xeon).", "HSE06 single point in VASP, 4 runs (162 atoms): 1,849 to 2,240 s each on 16 vCPUs (AMD EPYC, Intel Xeon)."]}